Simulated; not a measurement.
{"material": "NiAl(110) on SrHfO₃(001) (orthorhombic perovskite structure)", "family": "metal films on oxides and halides", "design": {"metal": "NiAl(110)", "substrate": "SrHfO3(001)"}, "interface": "NiAl(110) on SrHfO₃(001) (orthorhombic perovskite structure)", "metal_structure": "caesium chloride", "model": "A clean film on a clean face, at 0 K. It is strained to a common cell with at least six of its atoms to a layer, and never to a smaller one or a multiple of that, even where the two lattices match, so it usually meets the face at many different sites. The work of adhesion is the work to part them, or twice the metal's surface energy if that is less. The contact angle follows from it by the Young–Dupré equation.", "method": "r²SCAN+rVV10 with PAW at 450 eV, in the DFT code. The learned potential PET-MAD searched for the face's reconstruction and the film's placing, and DFT relaxed the lowest that it found, with the ceramic's lower half held and the film's outer layers rigid. There is no dipole correction. Each material's crystal and surface energy, and an insulator's band edges, were calculated once beforehand, and aren't among this design's timed runs.", "check_against_measurements": {"summary": "The work of adhesion was compared with published wetting, mostly read at second hand (Harding 1970, Ogino 1973, Li 1992, Gladkikh 2015, and others). Nearly all is of liquid drops, whose works were divided by 0.78, the median ratio of the liquids' measured tensions to the calculated surface energies. On 46 pairs, changes were 0.73 J/m² off, against 0.84 for predicting none, but changes of substrate alone were no better than predicting none, and Fe, Co and Ni on silica came out about 1 J/m² too low. So the least change is supported only for a change of metal. A single contact angle, fitted to all pairs, does better, at 0.60. Pairs that reacted in the laboratory were left out, though some are allowed here, such as Ti on MgO. The angle was not scored, and the height and the barrier are unchecked. Three pairs that were found later, on Y₂O₃ and BaTiO₃, were missed by 0.4 to 0.6 J/m², and leave those figures nearly as they are. Only 16 of the listed crystals were compared, so the rest are unchecked, as are films of Sb, Bi and compounds.", "properties": {"work of adhesion": {"bar": "missed, with an error in a change of 0.73 J/m² where at most 0.45 was allowed, and 73% of signs right where 80% were needed", "least_change_taken_as_resolved": "0.8 J/m²"}}, "failed": {"a work of adhesion's change between two substrates": "an error in a change of 0.68 J/m², against a bar of 0.45 and 0.60 for predicting no change"}}, "warnings": ["The film is perfectly ordered, and none of its elements is let gather at a face. Its contact angle is only formal."], "work_of_adhesion_J_per_m2": 1.55, "work_to_part_J_per_m2": 1.55, "work_to_part_before_sides_relax_J_per_m2": 1.9, "work_to_part_by_PET_MAD_J_per_m2": 1.12, "given_back_as_sides_relax_J_per_m2": {"film": 0.1, "ceramic": 0.25}, "contact_angle_degrees": 103, "metal_surface_energy_J_per_m2": 2.0, "ceramic_surface_energy_mean_of_both_faces_J_per_m2": 1.63, "first_layer_above_highest_ceramic_atom_angstrom": 2.05, "first_layer_to_nearest_ceramic_atom": {"Al–O": {"least_angstrom": 1.81, "mean_angstrom": 2.64, "film_atoms": 4, "film_atoms_near_the_least": 2, "near_means_within_angstrom": 0.35}, "Al–Sr": {"least_angstrom": 3.53, "mean_angstrom": 3.69, "film_atoms": 4, "film_atoms_near_the_least": 4, "near_means_within_angstrom": 0.35}, "Al–Hf": {"least_angstrom": 3.37, "mean_angstrom": 3.4, "film_atoms": 4, "film_atoms_near_the_least": 4, "near_means_within_angstrom": 0.35}, "Ni–O": {"least_angstrom": 3.21, "mean_angstrom": 3.3, "film_atoms": 4, "film_atoms_near_the_least": 4, "near_means_within_angstrom": 0.35}, "Ni–Sr": {"least_angstrom": 3.05, "mean_angstrom": 3.63, "film_atoms": 4, "film_atoms_near_the_least": 2, "near_means_within_angstrom": 0.35}, "Ni–Hf": {"least_angstrom": 3.86, "mean_angstrom": 4.31, "film_atoms": 4, "film_atoms_near_the_least": 2, "near_means_within_angstrom": 0.35}}, "in_the_top_angstrom_of_a_cell_of_the_bare_face": "4 O, 2 Sr and 2 Hf", "area_angstrom2": 47.1, "film_principal_strains": [0.0117, 0.0072], "angle_as_laid_between_film_shortest_in_plane_bond_and_face_shortest_repeat_degrees": 54.6, "k_mesh": [5, 3, 1], "electron_barrier_with_HSE06_edges_eV": 1.9, "ceramic_HSE06_gap_on_its_mesh_eV": 5.88, "barrier_range_over_the_middle_atoms_eV": 0.48, "barrier_definition": "The bulk's HSE06 conduction edge, lined up on the electrostatic potential at the slab's middle atoms, less the slab's r²SCAN+rVV10 Fermi level. The range is the span of those atoms' line-ups. That span is between single sites of a thin, relaxed slab, and isn't the mean's error. In 173 test designs the innermost atoms alone moved the mean by at most about 0.25 eV.", "bulk_HSE06_and_r2SCAN_edges_seconds_on_16_CPUs": 79, "crystals": ["SrHfO₃ is indexed in Pnma, with a = 5.781 Å, b = 8.139 Å, c = 5.754 Å, as DFT relaxed it. It started from the Materials Project's entry mp-3378, which PET-MAD relaxed first.", "NiAl is indexed in Pm-3m, with a = 2.857 Å, as DFT relaxed it. It started from the Crystallography Open Database's entry 9008802, which PET-MAD relaxed first."], "structure_relaxed_by_PET_MAD": {"cell_angstrom": [[5.781, 0.0, 0.0], [0.0, 8.139, 0.0], [0.0, 0.0, 29.7]], "elements": ["O", "O", "O", "Sr", "Hf", "Hf", "Sr", "O", "O", "O", "O", "O", "O", "Sr", "Hf", "Hf", "Sr", "O", "O", "O", "O", "O", "O", "Sr", "Hf", "Hf", "Sr", "O", "O", "O", "O", "O", "O", "Sr", "Hf", "Hf", "Sr", "O", "O", "O", "Al", "Al", "Al", "Al", "Ni", "Ni", "Ni", "Ni", "Al", "Al", "Al", "Al", "Ni", "Ni", "Ni", "Ni", "Al", "Al", "Al", "Al", "Ni", "Ni", "Ni", "Ni", "Al", "Al", "Al", "Al", "Ni", "Ni", "Ni", "Ni"], "positions_angstrom": [[3.882, 8.093, 5.5], [3.882, 4.115, 5.5], [0.201, 2.034, 6.038], [2.731, 6.104, 6.349], [5.54, 0.048, 6.476], [5.539, 4.021, 6.476], [2.749, 2.035, 6.189], [0.145, 6.104, 6.472], [1.655, 3.899, 7.608], [1.655, 0.17, 7.608], [4.643, 0.25, 8.194], [4.643, 3.819, 8.194], [3.046, 6.104, 8.876], [0.161, 2.034, 9.342], [2.835, 8.123, 9.261], [2.835, 4.086, 9.261], [5.63, 6.104, 9.324], [2.79, 2.035, 9.632], [1.257, 4.371, 10.546], [1.257, 7.838, 10.546], [4.133, 7.896, 10.984], [4.134, 4.31, 10.984], [5.738, 2.035, 11.888], [2.729, 6.105, 12.122], [5.752, 8.121, 12.215], [5.752, 4.088, 12.214], [3.008, 2.034, 12.124], [0.116, 6.104, 12.564], [1.793, 3.897, 13.291], [1.793, 0.168, 13.293], [4.675, 0.154, 13.969], [4.676, 3.913, 13.968], [3.048, 6.104, 14.756], [5.724, 2.034, 15.33], [2.822, 0.016, 14.952], [2.822, 4.05, 14.95], [5.656, 6.105, 15.156], [2.993, 2.034, 15.147], [1.169, 4.158, 16.105], [1.168, 8.055, 16.106], [7.017, 8.132, 17.91], [7.015, 12.231, 17.909], [9.949, 8.152, 18.156], [9.95, 12.209, 18.156], [8.538, 10.179, 18.261], [8.577, 6.11, 18.271], [5.56, 10.18, 18.361], [5.525, 6.11, 18.356], [7.065, 10.18, 20.17], [7.058, 6.111, 20.154], [9.909, 10.181, 20.22], [9.914, 6.111, 20.232], [8.462, 8.143, 20.16], [8.462, 12.218, 20.158], [5.616, 8.146, 20.175], [5.616, 12.213, 20.176], [7.04, 8.146, 22.18], [7.04, 12.216, 22.18], [9.931, 8.146, 22.18], [9.931, 12.216, 22.18], [8.486, 10.181, 22.18], [8.486, 6.112, 22.18], [5.595, 10.181, 22.18], [5.595, 6.112, 22.18], [7.04, 10.181, 24.2], [7.04, 6.112, 24.2], [9.931, 10.181, 24.2], [9.931, 6.112, 24.2], [8.486, 8.146, 24.2], [8.486, 12.216, 24.2], [5.595, 8.146, 24.2], [5.595, 12.216, 24.2]]}, "structure_relaxed_by_DFT": {"cell_angstrom": [[5.781, 0.0, 0.0], [0.0, 8.139, 0.0], [0.0, 0.0, 29.7]], "elements": ["O", "O", "O", "Sr", "Hf", "Hf", "Sr", "O", "O", "O", "O", "O", "O", "Sr", "Hf", "Hf", "Sr", "O", "O", "O", "O", "O", "O", "Sr", "Hf", "Hf", "Sr", "O", "O", "O", "O", "O", "O", "Sr", "Hf", "Hf", "Sr", "O", "O", "O", "Al", "Al", "Al", "Al", "Ni", "Ni", "Ni", "Ni", "Al", "Al", "Al", "Al", "Ni", "Ni", "Ni", "Ni", "Al", "Al", "Al", "Al", "Ni", "Ni", "Ni", "Ni", "Al", "Al", "Al", "Al", "Ni", "Ni", "Ni", "Ni"], "positions_angstrom": [[3.882, 8.093, 5.5], [3.882, 4.115, 5.5], [0.201, 2.034, 6.038], [2.731, 6.104, 6.349], [5.54, 0.048, 6.476], [5.539, 4.021, 6.476], [2.749, 2.035, 6.189], [0.145, 6.104, 6.472], [1.655, 3.899, 7.608], [1.655, 0.17, 7.608], [4.643, 0.25, 8.194], [4.643, 3.819, 8.194], [3.046, 6.104, 8.876], [0.161, 2.034, 9.342], [2.835, 8.123, 9.261], [2.835, 4.086, 9.261], [5.63, 6.104, 9.324], [2.79, 2.035, 9.632], [1.257, 4.371, 10.546], [1.257, 7.838, 10.546], [4.132, 7.904, 10.963], [4.132, 4.305, 10.963], [5.748, 2.035, 11.874], [2.726, 6.104, 12.11], [5.755, 8.121, 12.206], [5.755, 4.087, 12.207], [3.01, 2.035, 12.149], [0.089, 6.104, 12.524], [1.793, 3.928, 13.272], [1.793, 0.142, 13.272], [4.703, 0.16, 13.964], [4.703, 3.91, 13.964], [3.059, 6.105, 14.69], [5.796, 2.035, 15.276], [2.832, 0.01, 14.933], [2.832, 4.06, 14.933], [5.68, 6.105, 15.113], [2.947, 2.035, 15.015], [1.183, 4.166, 16.086], [1.183, 8.045, 16.086], [6.997, 8.128, 17.894], [6.997, 12.226, 17.894], [9.932, 8.156, 18.102], [9.931, 12.198, 18.102], [8.528, 10.177, 18.216], [8.583, 6.108, 18.224], [5.533, 10.177, 18.312], [5.484, 6.108, 18.311], [7.045, 10.178, 20.094], [7.041, 6.108, 20.07], [9.893, 10.178, 20.167], [9.896, 6.108, 20.184], [8.447, 8.141, 20.099], [8.448, 12.215, 20.099], [5.595, 8.143, 20.125], [5.595, 12.213, 20.124], [7.023, 8.144, 22.11], [7.023, 12.213, 22.11], [9.913, 8.144, 22.11], [9.913, 12.213, 22.11], [8.468, 10.179, 22.11], [8.468, 6.109, 22.11], [5.578, 10.179, 22.11], [5.578, 6.109, 22.11], [7.023, 10.179, 24.13], [7.023, 6.109, 24.13], [9.913, 10.179, 24.13], [9.913, 6.109, 24.13], [8.468, 8.144, 24.13], [8.468, 12.213, 24.13], [5.578, 8.144, 24.13], [5.578, 12.213, 24.13]]}, "run_times": ["search of a film's placings with PET-MAD (72 atoms): 62 s on 16 vCPUs (AMD EPYC).", "r²SCAN+rVV10 relaxation of a slab, 5 runs (32 to 72 atoms): 51 to 525 s each on 16 vCPUs (AMD EPYC, Intel Xeon).", "r²SCAN+rVV10 levels of a slab (72 atoms): 59 s on 16 vCPUs (AMD EPYC)."]}